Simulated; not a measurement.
{"formula": "La6RuRh", "space_group": "R-3", "property": "Mössbauer parameters", "of": {"nucleus": "99Ru"}, "method": {"name": "r²SCAN", "program": "dft", "known_error": "In our tests its isomer shifts missed 11 measured ones by 0.06 mm/s on average, of a range of 1.9."}, "notes": ["The parameters are for atoms at rest. Velocities are for the γ ray of 89.4 keV. The coupling is eQVzz, for the excited level's tabulated quadrupole moment Q of +231 mb (Stone, IAEA, INDC(NDS)-0833, 2021).", "The isomer shift is against Ru metal, from the density at the nucleus by a straight line that is fitted to the measured shifts of 11 sites. Four of those are complex ions, which we calculated in salts of our own choice. We haven't compared this nucleus's calculated couplings with measured ones."], "values": {"sites": {"Ru": {"isomer_shift_mm_per_s": 0.46, "quadrupole_coupling_mm_per_s": -0.01, "Vzz_1e21_V_per_m2": -0.086, "asymmetry": 0, "Vzz_axis": "along c"}}}, "structure": {"cell": {"a": 6.946, "c": 20.124}, "sites": [["La", "18f", 0.0039, 0.336, 0.5843], ["Ru", "3a", 0, 0, 0], ["Rh", "3b", 0, 0, 0.5]], "relaxed_in": "r²SCAN", "starting_structure": "a calculated one from the Alexandria database"}, "ground_state": {"method": "r²SCAN", "program": "dft", "energy_above_hull_meV_per_atom": 70, "magnetic_order": "none"}, "notes_on_the_results": {"notes": ["By Löwdin's projections, Ru's d orbitals hold 7.52 electrons, and dxy + dx²−y² − (dxz + dyz)/2 − dz² is −0.01, with z along the axis of Vzz. These counts move charge from anions to cations, so they compare only between sites with like neighbours, and to about 0.03 electron. A positive imbalance makes Vzz more positive, but uneven p orbitals, which aren't counted, often outweigh it."]}, "run_times": {"this_property": ["r²SCAN single point with electric field gradients, 2 runs (8 atoms): 17 s (9×9×9 k-mesh) and 26 s (1,600 k-points) on 16 vCPUs (AMD EPYC).", "r²SCAN single point (8 atoms, 7×7×7 k-mesh): 42 s on 4 vCPUs (AMD EPYC).", "Together these used 14 vCPU-minutes."]}}